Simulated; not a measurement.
{"formula": "Pd2V2O7", "space_group": "C2/c", "property": "spin–orbit splittings at the band edges", "method": {"name": "r²SCAN with spin–orbit coupling", "program": "dft", "known_error": "In our tests on 11 semiconductors with no atom heavier than tellurium, r²SCAN's split-off energies were typically 5% under the measured ones (in Carrier and Wei, arXiv:cond-mat/0403409), while its gaps are usually too narrow, and its spin splittings have had only one test against measurement (Sakano et al., arXiv:1205.3005)."}, "notes": ["The bands, and so the gap, were made self-consistent with spin–orbit coupling, with no atom moved.", "The crystal has an inversion, which with time reversal keeps every level twofold, so no band's spins are split.", "Coordinates of k are in the reciprocal axes of the conventional cell.", "The remaining notes are on the crystal's structure and ground state.", "In our tests on compounds of Rh, Ir, Pd, Pt or Au with oxygen or a halogen, the gap in r²SCAN was typically 30 to 50% narrower than HSE06's, which may itself be too wide."], "structure": {"cell": {"a": 8.408, "b": 8.112, "c": 10.348, "beta": 97.89}, "sites": [["Pd", "8f", 0.2102, 0.0666, 0.4925], ["V", "8f", 0.1924, 0.2718, 0.7811], ["O", "4e", 0, 0.6335, 0.25], ["O", "8f", 0.1693, 0.0888, 0.8487], ["O", "8f", 0.1855, 0.1063, 0.1206], ["O", "8f", 0.2362, 0.2572, 0.3712]], "relaxed_in": "r²SCAN", "starting_structure": "a calculated one from the Alexandria database"}, "values": {"r²SCAN_gap_without_the_coupling_eV": 1.23, "r²SCAN_gap_with_the_coupling_eV": 1.22, "valence_top_at": "near k = (0, 0.58, 0)", "conduction_bottom_at": "Γ", "valence_spin_splitting_meV": 0, "valence_spin_splitting_coefficient_α_eV_Å": 0, "conduction_spin_splitting_meV": 0, "conduction_spin_splitting_coefficient_α_eV_Å": 0}, "ground_state": {"method": "r²SCAN", "program": "dft", "energy_above_hull_meV_per_atom": 51, "magnetic_order": "none"}, "notes_on_the_results": {"notes": ["Without the coupling, neither edge is a threefold level that lies clear of the other bands, so no split-off energy is given."]}, "run_times": {"this_property": ["r²SCAN+SOC single point with band energies (22 atoms, 30 k-points, with a search for the band edges over many further k-points): 34 s on 16 vCPUs (AMD EPYC)."]}}